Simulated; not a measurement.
{"formula": "EuZn2As2", "space_group": "P-3m1", "property": "magnetic moments under pressure", "method": {"name": "r²SCAN, from cells of slightly less and more volume with the shape and atoms relaxed, at 0 K", "program": "dft", "known_error": "In our tests of r²SCAN on three strongly magnetic metals, the net moment's fall with pressure was within 12% of the measured one in two of them, but three times too small in YFe₂, and in 29 crystals whose d ln m/d ln V was 1 or more, another meta-GGA found no magnetic order in half, and typically differed by a factor of two in the rest."}, "notes": ["The remaining notes are on the crystal's structure and ground state.", "r²SCAN can make the volume of a compound of divalent Eu 5% too small.", "r²SCAN can choose the wrong magnetic order in a metal."], "caution": "The crystal's structure or ground state is in some doubt; see the notes after the results.", "structure": {"cell": {"a": 4.205, "c": 7.07}, "sites": [["Eu", "1a", 0, 0, 0], ["Zn", "2d", "1/3", "2/3", 0.3673], ["As", "2d", "1/3", "2/3", 0.7334]], "relaxed_in": "r²SCAN", "starting_structure": "a calculated one from the Materials Project"}, "values": {"log_moment_slope_with_log_volume": 0.0, "hydrostatic_bulk_modulus_GPa": 63.0}, "ground_state": {"method": "r²SCAN", "program": "dft", "energy_above_hull_meV_per_atom": 0, "magnetic_order": "ferromagnetic", "kind_of_order_is_decided_in_this_method": false}, "notes_on_the_results": {"notes": ["With 2% less and more volume (steps of 0.02 in ln V), and the shape and atoms relaxed, in the same magnetic order, the pressure changes by +1.31 and −1.21 GPa, which is a bulk modulus of 63.0 GPa. Each 1% of volume changes a by 0.31% and c by 0.38%.", "The integral of the spin density's size, which is 1.43 μB per atom, changes by +0.01% when squeezed and by 0.00% when stretched, so d ln m/d ln V is 0.00. The net moment changes by +0.002 and −0.002 μB per formula unit.", "The remaining notes are on the crystal's structure and ground state.", "Learned potentials relaxed some other structures of this formula and put them higher, and DFT didn't calculate them, so one may still be lower.", "The magnetic order is undecided, since the lowest states are too close to rank with confidence.", "r²SCAN puts europium's filled 4f states too high, which often closes a gap, and then makes its magnetic order unreliable. In that functional the crystal's electrons nearly fill whole bands, so the real one may well be a semiconductor."]}, "run_times": {"this_property": ["r²SCAN relaxation in a fixed cell, 5 runs (5 atoms, 972 k-points, spin-polarised): from 10 s (1 step) to 19 s (3 steps) on 16 vCPUs (AMD EPYC), summing to 73 s."]}}